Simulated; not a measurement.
{"formula": "K3Bi2InS6", "space_group": "C2/m", "property": "refractive index and optical absorption", "method": {"name": "r²SCAN with spin–orbit coupling, by independent particles, with the shift that would give HSE06's gap without the coupling, and without excitons, local fields or phonons", "program": "dft", "known_error": "In our tests it missed 15 measured gaps of compounds of Tl, Pb or Bi by 0.4 eV on average, mostly too low, and eight refractive indices were 4% too high."}, "notes": ["Each transition is smeared by 0.1 eV, which limits how well an onset is placed.", "The remaining notes are on the crystal's structure and ground state.", "Without spin–orbit coupling, the gap in r²SCAN+rVV10 of a compound of Pb, Bi or Po can be far wider than the real one, as it is in PbTe and Bi₂Te₃.", "With spin–orbit coupling a gap in r²SCAN+rVV10 is usually too narrow, so it needn't be nearer the real one than the gap without."], "caution": "Some of these results are doubtful; see the notes after them.", "structure": {"cell": {"a": 7.001, "b": 12.124, "c": 7.665, "beta": 107.79}, "sites": [["K", "2a", 0, 0, 0], ["K", "4g", 0, 0.3285, 0], ["Bi", "4h", 0, 0.166, 0.5], ["In", "2d", 0, 0.5, 0.5], ["S", "4i", 0.2537, 0, 0.7084], ["S", "8j", 0.227, 0.3419, 0.7069]], "relaxed_in": "r²SCAN+rVV10", "starting_structure": "a calculated one from the Alexandria database"}, "values": {"refractive_index_at_long_wavelengths": 2.68, "electronic_permittivity": 7.2, "refractive_index_at_589_nm": 3.11, "refractive_index_at_589_nm_by_polarisation": {"perpendicular to the ab plane": 2.79, "along a": 3.25, "along b": 3.25}, "birefringence_at_long_wavelengths": 0.272, "birefringence_at_589_nm": 0.465, "abbe_number": null, "onset_of_direct_absorption_at_1_per_μm_eV": 2.32, "onset_above_band_gap_eV": 0.38, "onset_of_direct_absorption_at_10_per_μm_eV": 2.51, "direct_absorption_at_589_nm_per_μm": 0.027, "efficiency_of_an_ideal_solar_cell_0.5_μm_thick_by_direct_absorption_percent": 13.6}, "ground_state": {"method": "r²SCAN+rVV10", "program": "dft", "energy_above_hull_meV_per_atom": 12, "magnetic_order": "none"}, "notes_on_the_results": {"notes": ["Every transition is moved up by 0.35 eV, which without the coupling would make the least direct gap 2.53 eV, as in HSE06. The coupling narrows r²SCAN's least direct gap by 0.53 eV, to 1.66 eV, which the shift makes 2.00 eV. It narrows r²SCAN's band gap by 0.53 eV, and the same change turns the 2.48 eV in HSE06 into 1.95 eV.", "Direct absorption that is under 1 per μm, but can still matter in a thick piece, begins at the least direct gap of 2.00 eV. The absorption at 589 nm is rough: near that height above the edge, a sum on this k-mesh without the coupling is up to 40% off the converged absorption. The absorption that is given below without the coupling is the converged one.", "The polarisations' onsets lie close together: their spread, from where one reaches 1 per μm to where all do, is 0.01 eV.", "Up to 9 eV, the mean ε₂, smoothed by 0.1 eV, has peaks of 5.0 at 2.7 eV, 8.6 at 3.4 eV, 11 at 4.9 eV and 5.4 at 7.4 eV.", "Light of 589 nm lies above the direct gap, so the index there is the real part of a complex one, which we haven't tested and which can change fast with the wavelength. The mean index rises by 0.6426 from 656 to 486 nm, for an Abbe number of 3.3, which doesn't count, since the crystal absorbs at or near those wavelengths.", "Sunlight (AM1.5G) offers 15.8 mA/cm² above the band gap of 1.95 eV, of which a film 500 nm thick on a mirror, with no reflection at its front, absorbs 9.0 by direct transitions. With only the radiative loss of a perfect absorber with that gap, a film's efficiency would be 13.6%.", "Without the coupling, by the same functional and shift, absorption would reach 1 per μm at 2.97 eV, which is 0.49 eV above its band gap of 2.48 eV; the spread between polarisations would be 0.14 eV; the index at 589 nm would be 2.83; a film's efficiency would be 4.5%."]}, "run_times": {"this_property": ["r²SCAN single point, 2 runs (12 atoms): 6 s (32 k-points) and 19 s (135 k-points) on 4 vCPUs (Intel Xeon).", "r²SCAN single point with band energies (12 atoms, 32 k-points, bands at 77 k-points): 4 s on 16 vCPUs (AMD EPYC).", "r²SCAN single point with band energies (12 atoms, 32 k-points, bands at 46 k-points): 16 s on 4 vCPUs (Intel Xeon).", "HSE06 single point with band energies (12 atoms, 36 k-points, bands at 5 k-points): 23 s on 16 vCPUs (Intel Xeon).", "r²SCAN+SOC single point with band energies (12 atoms, 32 k-points, with a search for the band edges over many further k-points): 9 s on 16 vCPUs (AMD EPYC).", "r²SCAN+SOC single point with independent-particle optics (12 atoms, 36 k-points, 972-point k-mesh for the optics, 220 bands): 7.5 min on 16 vCPUs (Intel Xeon).", "r²SCAN single point with independent-particle optics (12 atoms, 36 k-points, 972-point k-mesh for the optics, 110 bands): 33 s on 16 vCPUs (AMD EPYC).", "r²SCAN single point with independent-particle optics (12 atoms, 63 k-points, 110 bands, k·p interpolation between the k-points): 75 s on 4 vCPUs (Intel Xeon).", "Together these used 2.4 vCPU-hours."]}}